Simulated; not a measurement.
{"formula": "Co3Ni", "space_group": "Cmmm", "property": "orbital make-up of the electronic states", "method": {"name": "r²SCAN, with Löwdin's projections of the states", "program": "our DFT code", "known_error": "In our tests on 61 crystals, our DFT code and VASP agreed within 0.05 eV on a centre and 1 point on a share nine times in ten, but another choice of orbitals often changes a share by 10 to 60% of itself, and typically moves a centre by 0.1 eV, or by 0.3 for an early metal's d and 0.7 for a metal's p."}, "notes": ["Our DFT code projects the states on free atoms' orbitals, made orthogonal by Löwdin's method, and our own script averages over energy, so counts and shares are approximate.", "A shell's centre is the mean energy of the middle 80% of its filled states, over all its element's atoms, and its marks are the means around their 10% and 90% points. Its count includes its share of the bonds, so a formally empty shell has one too.", "Energies are from the Fermi level, and states are counted down to −12 eV. A shell may have gaps between its marks, so its centre is a mean and needn't be a level. Weight in a distant band can pull a mark far out, and the centre too.", "Densities of states are of both spins, and are converged to about 5%, except beside narrow peaks and in dips. Those at the Fermi level are averaged over about 0.1 eV, so beside a steep edge they take in its tail.", "The rest of the states lies in shells that aren't named, such as most elements' outer s, or in no orbital, as between the atoms. Most metals' empty p shells aren't projected on, so their neighbours' counts and shares take in part of that weight.", "The remaining notes are on the crystal's structure and ground state.", "r²SCAN puts the magnetic metals Cr, Fe and Co too low in energy beside many of their compounds, so one that has been made can seem unstable, most of all where that element is among its competing phases.", "r²SCAN can give a metal moments that are too large, or that the real one lacks, and can choose the wrong order."], "caution": "The crystal's structure or ground state is in some doubt; see the notes after the results.", "values": {"filled_shells": {"Co 3d": {"electrons_per_atom": 7.7, "centre_eV": -3.01, "lower_mark_eV": -5.1, "upper_mark_eV": -1.0}, "Ni 3d": {"electrons_per_atom": 8.8, "centre_eV": -2.45, "lower_mark_eV": -4.5, "upper_mark_eV": -1.0}}, "states_at_the_fermi_level_per_eV_per_atom": 0.84, "mean_states_per_eV_per_atom_in_ranges_from_the_fermi_level": {"−1.5 to 0 eV": 1.06, "−0.3 to 0 eV": 0.82, "0 to 0.3 eV": 1.04, "0 to 1.5 eV": 1.11}, "shares_at_the_fermi_level_percent": {"Co 3d": 70, "Ni 3d": 19, "the rest": 11}, "states_at_the_fermi_level_per_eV_per_atom_of_its_element": {"Co 3d": 0.78, "Ni 3d": 0.63}}, "structure": {"cell": {"a": 4.973, "b": 6.959, "c": 2.474}, "sites": [["Co", "2a", 0, 0, 0], ["Co", "4f", 0.25, 0.25, 0.5], ["Ni", "2b", 0.5, 0, 0]], "relaxed_in": "r²SCAN", "starting_structure": "a calculated one from the Alexandria database"}, "ground_state": {"method": "r²SCAN", "program": "our DFT code", "energy_above_hull_meV_per_atom": 32, "magnetic_order": "ferromagnetic"}, "notes_on_the_results": {"notes": ["Within 1.5 eV of the Fermi level the density of states, per eV and atom and averaged over about 0.1 eV, is highest (2.38) at the lower end of that range. Within 1.5 eV of the Fermi level it is lowest (0.41) at the upper end of that range.", "The remaining notes are on the crystal's structure and ground state.", "The crystal lies 32 meV per atom above another structure of this formula, one from the Materials Project in space group P6_3/mmc."]}, "run_times": {"this_property": ["Our DFT code, r²SCAN single point with density of states (4 atoms, 1,134 k-points, 6,656-point k-mesh for the density of states, spin-polarised): 40 s on 16 vCPUs (Intel Xeon)."]}}